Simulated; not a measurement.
{"property": "XPS core-level shifts at a defect", "host": "In₀.₅Ga₀.₅As, with In and Ga in alternate (001) planes (the real alloy is mostly random)", "formula": "InGaAs2", "space_group": "P-4m2", "defect": "In on a site of As", "symbol": "In_As(0)", "charge": 0, "series": ["Core-level shifts of the host's atoms around native defects in In₀.₅Ga₀.₅As, with In and Ga in alternate (001) planes (the real alloy is mostly random)"], "method": "Every value is calculated by DFT, and not measured, in the plane-wave PAW program VASP 6.6.1. The cell has 216 sites, on a lattice from r²SCAN in our DFT code, with one mean-value k-point, a cutoff of 410 eV, a finer grid for the density than usual and the PAW files As_GW, Ga_GW and In. The Ga that gets a hole has Ga_d_GW instead, whose d shell is in the valence, both with the hole and without, but not in the relaxation or the table of atoms. The In that gets a hole has In_d instead, whose d shell is in the valence, both with the hole and without, but not in the relaxation or the table of atoms. The start is the lowest state of this charge in an earlier search of many sites, shapes and spins, in r²SCAN and HSE06. Its relaxation is in the meta-GGA r²SCAN, as a closed shell. That state's bonds, charges and core levels are used to choose at most three atoms, within 5.5 Å of the defect. On that structure, r²SCAN, the screened hybrid HSE06 and the GGA PBEsol give each one's binding energy as the difference of two total energies (ΔSCF), without and with a whole core hole. Its electron leaves the cell, the valence electrons relax, and the atoms and the other core electrons are held. The hole has no spin, and there is no spin–orbit coupling. Such an energy holds a constant of the PAW file, so only its shift is given, from a reference in the same supercell. Our own code aligns each cell with the perfect one by its far atoms' core levels, and takes out the potential of a charged defect's images, as Kumagai and Oba's point charges (Phys. Rev. B 89, 195205) in the crystal's calculated static permittivity. Bader charges are from critic2, with the smooth valence density summed in the whole density's basins, so they can differ from all-electron ones. The warm-ups start from neutral atoms' density, which in a charged cell draws a harmless warning from VASP's mixer (BRMIX).", "definitions": "A positive shift is to a higher binding energy. It's that between two peaks of one sample, with one Fermi level, in the limit of few defects. A defect that moves the Fermi level also moves all the peaks together, which isn't counted. A charged defect's own potential is counted, with no screening by free carriers or by a nearby defect of the other sign. The initial-state part is from the Kohn–Sham core level in the ground state, and the screening part is the rest, which is negative where the electrons screen the hole better than at the reference. The final state is the one that an SCF with a closed shell reached, and there are no satellites, widths or intensities. Few atoms lie beside a dilute defect, so a shift doesn't show that its peak could be seen. A small v is a vacancy.", "lab_check": "This method missed its lab check, whose mark was a mean miss of 25%. On 36 shifts of a host's atom with one or two known bonds changed, r²SCAN's mean miss was 0.63 eV, or 56% of the measured shifts' mean size (59% in HSE06 and 52% in PBEsol). Of the 34 that were measured at 0.3 eV or more, it gave 33 the right sign and 1 almost no shift, but it gave the smaller shift of Si–H in silicon the wrong sign. All are lines of O, C, Si, Ge or As, so no metal's line was checked, and none was measured at a lone defect in a bulk crystal. They are of the same bond at a surface, at an interface or in a film, where its strain, screening and charge differ. Our shift was too large in 13 of the 14 where our defect was charged (mostly O–H), and too small in 15 of the 22 where it was neutral. On 6 shifts between two forms of a guest, mostly in heavily doped or implanted samples, r²SCAN's mean miss was 2.55 eV (89%), with every sign right. Most of that miss is from two shifts in SiO₂ between forms of opposite charge, which it made about 2.5 times too large.", "known_error": "In our tests in r²SCAN, a cell about twice as large moved 35 shifts at 16 charged defects by a mean 0.02 eV (1.5% of their mean size) and at most 0.08, and 12 shifts at 6 neutral ones by a mean 0.04 eV (6%) and at most 0.15, at a deep defect in silicon. A cutoff of 600 eV with harder PAW files for the light elements moved 20 shifts by a mean 0.01 eV (0.7%). Like atoms' core levels in the perfect cells differ by up to 0.04 eV, and mostly by under 0.01, so a shift of under 0.1 eV means little. Searching 47 defects again, with three times the random moves, found a state that was over 0.1 eV lower at 5 of their 154 stable charges (3%), all in oxides.", "notes": ["With one k-point, atoms that should be alike beside a deep defect in silicon can differ in their places and shifts, and the most shifted of them is the one given. This host's narrow gap probably gives it the same error.", "This PAW file for As freezes the shallow 3d shell that holds the hole, which can put its shifts off, above all beside O or F. "], "lines": [{"line": "In 3d", "atom": "In1", "which": "part of the defect itself, on no site of In's own or sharing one", "neighbours_in_r²SCAN": "2 Ga at 2.53 Å and 2 In at 2.86 Å", "Bader_charge_in_r²SCAN_e": 0.04, "against": "the line of In in the perfect crystal", "note": "With the hole the far atoms feel only part of the charge that they do of a hole in the perfect crystal (61% in r²SCAN and 52% in PBEsol). So some charge may have fallen towards that hole, or another final state may lie close by, and this shift is less sure.", "shift_eV": {"r²SCAN": -0.54, "HSE06": -0.48, "PBEsol": -0.5}, "agreement_between_methods": "The three methods agree on the sign. They span 0.06 eV, or 12% of their mean size.", "parts_in_r²SCAN_eV": {"initial_state": -0.18, "screening": -0.36}, "alignment_and_images_included_in_r²SCAN_eV": 0.01, "reference_sites_in_r²SCAN": [{"neighbours": "4 As at 2.63 Å", "Bader_charge_e": 0.71}]}, {"line": "As 3d", "atom": "As6", "which": "of the As at and around the defect, the one with the largest initial-state shift, which is on or near a site of its own, 3.9 Å from the nearest part of the defect", "neighbours_in_r²SCAN": "2 Ga at 2.51 Å and 2 In at 2.69 to 2.74 Å", "Bader_charge_in_r²SCAN_e": -0.68, "against": "the line of As in the perfect crystal", "shift_eV": {"r²SCAN": 0.12, "HSE06": 0.14, "PBEsol": 0.11}, "agreement_between_methods": "The three methods agree on the sign. They span 0.03 eV, or 24% of their mean size.", "parts_in_r²SCAN_eV": {"initial_state": 0.27, "screening": -0.15}, "alignment_and_images_included_in_r²SCAN_eV": 0.01, "reference_sites_in_r²SCAN": [{"neighbours": "2 Ga at 2.48 Å and 2 In at 2.63 Å", "Bader_charge_e": -0.69}]}, {"line": "Ga 2p", "atom": "Ga2", "which": "the Ga whose bonds the defect changes most, or one of several such, which is on or near a site of its own, 2.5 Å from the nearest part of the defect", "neighbours_in_r²SCAN": "3 As at 2.46 to 2.48 Å and 1 In at 2.53 Å", "Bader_charge_in_r²SCAN_e": 0.45, "against": "the line of Ga in the perfect crystal", "shift_eV": {"r²SCAN": -0.53, "HSE06": -0.54, "PBEsol": -0.47}, "agreement_between_methods": "The three methods agree on the sign. They span 0.07 eV, or 14% of their mean size.", "parts_in_r²SCAN_eV": {"initial_state": -0.41, "screening": -0.12}, "alignment_and_images_included_in_r²SCAN_eV": 0.01, "reference_sites_in_r²SCAN": [{"neighbours": "4 As at 2.48 Å", "Bader_charge_e": 0.68}]}], "structure_in_r²SCAN": {"shape": "One In lies 0.30 Å from a 4-fold site of As, with 2 Ga at 2.53 Å and 2 In at 2.86 Å.", "largest_force_eV_per_Å": 0.02, "triplet_above_the_closed_shell_at_this_structure_and_k_point_eV": 0.56, "primitive_cell_Å": ["4.1530 0.0000 0.0000", "0.0000 4.1530 0.0000", "0.0000 0.0000 5.9224"], "supercell_matrix": [[3, -3, 0], [3, 3, 0], [0, 0, 3]], "nearest_image_Å": 17.6}, "run_times": ["r²SCAN relaxation in VASP, with core levels and a triplet's single point (216 atoms): 1,428 s on 16 vCPUs (AMD EPYC).", "r²SCAN relaxation of the perfect cell in VASP, with core levels (216 atoms): 1,506 s on 16 vCPUs (AMD EPYC).", "r²SCAN single point in VASP, and its Bader charges in critic2, 2 runs (216 atoms): 931 to 1,081 s each on 16 vCPUs (AMD EPYC, Intel Xeon).", "r²SCAN single points without a core hole and with each, in VASP, from a semilocal warm-up, 6 runs (216 atoms): 738 to 2,804 s each on 16 vCPUs (AMD EPYC, Intel Xeon).", "HSE06 single point without a core hole, in VASP, from a semilocal warm-up, 6 runs (216 atoms): 2,165 to 3,591 s each on 16 vCPUs (AMD EPYC, Intel Xeon).", "HSE06 single point with a core hole, in VASP, from a semilocal warm-up, 6 runs (216 atoms): 1,794 to 3,336 s each on 16 vCPUs (AMD EPYC).", "PBEsol single points without a core hole and with each, in VASP, from a semilocal warm-up, 6 runs (216 atoms): 541 to 1,661 s each on 16 vCPUs (AMD EPYC).", "PBEsol single point without a core hole, in VASP, from a semilocal warm-up (216 atoms): 262 s on 16 vCPUs (AMD EPYC)."]}